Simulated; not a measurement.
{"formula": "Fe0.25Ni0.75Si", "space_group": "P2_13", "property": "random alloy", "of": {"alloy": "Fe1-xNixSi", "x": 0.75}, "method": {"name": "r²SCAN on a special quasirandom cell of 64 atoms, at 0 K and without the entropy of mixing", "program": "The DFT code, and icet 4.0 for the arrangement", "known_error": "We have no test on such alloys, and in our tests on eight alloys of two metals, the mixing energy missed the measured or fitted one by 17 meV per atom on average, and by 48 in Cu–Au."}, "notes": ["The cell's spins were started in the antiferromagnetic order that was found for FeSi. No other start was tried, so a lower state may exist, and a real alloy's spins may be disordered. The mixing energy is taken from each end member's own lowest state, which for NiSi has no moments.", "In our tests on metals, r²SCAN made strong magnets' moments 14% too large on average, and gave moments to many that have no magnetic order, which can also shift a mixing energy.", "The distances are means over each shared site's 13 nearest atoms.", "The formation energy is relative to ferromagnetic bcc Fe, ferromagnetic fcc Ni and diamond Si.", "r²SCAN puts the magnetic metals Cr, Fe and Co too low in energy beside many of their compounds, so one that has been made can seem unstable, most of all where that element is among its competing phases. In our tests, the formation energies of CoSb, Co₂P, Zr₂Co, HfCo₂, FeGe, FeSi and Cr₃Si lay about 0.1 to 0.2 eV per atom above measured ones, but those of Pt's alloys with Cr or Fe (CrPt₃, FePt, FePt₃ and Fe₃Pt) lay about as far below."], "structure": {"cell": {"a": 4.437}, "sites": [[{"Fe": 0.25, "Ni": 0.75}, "4a", 0.1025, 0.1025, 0.1025], ["Si", "4a", 0.4042, 0.4042, 0.4042]], "relaxed_in": "r²SCAN", "starting_structure": "one between the relaxed FeSi and NiSi, both begun in the structure of FeSi, which is a calculated one from the Materials Project"}, "values": {"mixing_energy_meV_per_atom": -44.9, "interaction_parameter_eV_per_shared_site": -0.479, "formation_energy_eV_per_atom": -0.39, "net_spin_moment_μB_per_atom": null, "mean_sizes_of_spin_moments_in_atomic_spheres_μB": {"Fe": 0.41}, "density_g_per_cm3": 6.54, "volume_Å3_per_atom": 10.92, "volume_above_vegards_law_percent": -1.5, "mean_nearest_neighbour_distances_Å": {"Fe–Fe": 2.77, "Fe–Ni": 2.75, "Fe–Si": 2.35, "Ni–Ni": 2.72, "Ni–Si": 2.39}}, "ground_state": {"method": "r²SCAN", "program": "dft", "energy_above_hull_meV_per_atom": 42}, "notes_on_the_results": {"notes": ["Among measured and predicted phases the hull is of NiSi (Pnma) and FeNiSi2 (R3), and lies 87 meV per atom below the end members in this structure, from which the mixing energy is taken.", "The mixing energy takes the end members on the cell's own k-points, and would be −45.1 meV per atom with them on their usual meshes. In our tests on small cells of metals, the k-points left errors of up to 4 meV per atom in the mixing energy.", "Of its spins, 2 of the 5 on Fe ended reversed.", "The cell's net moment of 0.05 μB per atom doesn't count as a value, since it depends on how this one arrangement shares the atoms between the two directions of spin.", "The structure is the supercell's average, in FeSi's symmetry, and the atoms lie up to 0.09 Å from its sites. A learned potential took the relaxation's first steps, and DFT finished it."]}, "run_times": {"this_property": ["r²SCAN single point, 11 runs: from 7 s (8 atoms, 5×5×5 k-mesh, spin-polarised) to 62 s (16 atoms, 216 k-points, spin-polarised, light settings) on 4 vCPUs, summing to 3.3 min.", "r²SCAN single point, 12 runs (spin-polarised): from 11 s (8 atoms, 500 k-points, light settings) to 45 s (16 atoms, 216 k-points, light settings) on 16 vCPUs (AMD EPYC), summing to 4.4 min.", "r²SCAN relaxation, 4 runs (8 atoms): from 12 s (432 k-points, spin-polarised, 5 steps) to 61 s (250 k-points, spin-polarised, 7 steps) on 4 vCPUs, summing to 2.3 min.", "r²SCAN relaxation, 6 runs (spin-polarised): from 19 s (8 atoms, 250 k-points, 7 steps) to 40 s (8 atoms, 1,024 k-points, 2 steps) on 16 vCPUs, summing to 2.9 min.", "r²SCAN single point (16 atoms, 432 k-points, spin-polarised, light settings): 3.2 min on 16 vCPUs (AMD EPYC).", "r²SCAN single point with band energies (16 atoms, 512 k-points, bands at 372 k-points, spin-polarised): 83 s on 16 vCPUs (AMD EPYC).", "The learned potential PET-OMat, first guess at the structure, which DFT may not use (8 atoms): 6 s on 4 vCPUs (Intel Xeon).", "r²SCAN single point, 5 runs (8 atoms): from 5 s (500 k-points, light settings) to 10 s (1,024 k-points) on 4 vCPUs (AMD EPYC), summing to 42 s.", "r²SCAN single point, 3 runs: from 18 s (8 atoms, 1,200 k-points) to 11 min (64 atoms, 150 k-points, spin-polarised) on 16 vCPUs (AMD EPYC), summing to 13 min.", "r²SCAN relaxation (8 atoms, 432 k-points, 6 steps): 15 s on 4 vCPUs (AMD EPYC).", "r²SCAN relaxation (64 atoms, 64 k-points, spin-polarised, 4 steps): 9.4 min on 16 vCPUs (AMD EPYC).", "r²SCAN single point with band energies (8 atoms, 500 k-points, bands at 162 k-points): 21 s on 4 vCPUs (AMD EPYC).", "The learned potential PET-OMat, relaxations of the shaken end members, with the choice of their supercell (64 atoms): 16 s on 4 vCPUs (Intel Xeon).", "icet and the learned potential PET-OMat, search for a special quasirandom structure, and its relaxation to start DFT from (64 atoms): 26 s on 4 vCPUs (Intel Xeon).", "Together these used 9.6 vCPU-hours.", "Its runs, timed or not, include those on its pure end members."]}}